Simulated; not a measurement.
{"formula": "Nb2SnC", "space_group": "P6_3/mmc", "property": "vacancy", "of": {"defect": "C vacancy", "charge": 0}, "method": {"name": "r²SCAN supercell, relaxed in a fixed cell", "program": "dft", "known_error": "In 25 pure metals the vacancy's energy was 0.3 eV from the measured one on average and up to 1.1 eV off; no alloy or metallic compound was checked, and of magnetic compounds only two oxides, whose O vacancies were 0.3 and 0.9 eV too high."}, "notes": ["It is in a supercell of 72 atoms that repeats every 9.8 Å.", "In the compound the chemical potential of C is at most its element's, and wherever it is lower, the vacancy costs less by as much.", "The values leave out spin–orbit coupling."], "structure": {"cell": {"a": 3.265, "c": 13.789}, "sites": [["Nb", "4f", "1/3", "2/3", 0.5824], ["Sn", "2c", "1/3", "2/3", 0.25], ["C", "2a", 0, 0, 0]], "relaxed_in": "r²SCAN", "starting_structure": "a calculated one from the Materials Project"}, "values": {"formation_energy_with_its_atom_put_in_its_element_eV": 2.17, "the_same_with_no_atom_moved_eV": 2.19, "element_as": "graphite (space group P6_3/mmc)", "change_of_net_moment_muB": 0.0}, "ground_state": {"method": "r²SCAN", "program": "dft", "energy_above_hull_meV_per_atom": 0, "magnetic_order": "none"}, "notes_on_the_results": {"notes": ["Relaxing moves the nearest atoms: 6 Nb by 0.01 Å inwards.", "A learned potential (PET-OMat) gave DFT its first guess, and found no other low minimum by pushing the atoms around this vacancy."]}, "run_times": {"this_property": ["The learned potential PET-OMat, relaxations of a supercell with a vacancy (71 atoms, 1 defect position): 30 s on 16 vCPUs (AMD EPYC).", "r²SCAN relaxation in a fixed cell, 2 runs (18 k-points): 33 s (71 atoms, 4 steps) and 38 s (72 atoms, 3 steps) on 16 vCPUs (AMD EPYC).", "r²SCAN single point, 4 runs (71 atoms): from 24 s (18 k-points) to 87 s (180 k-points) on 16 vCPUs (AMD EPYC), summing to 3.6 min.", "r²SCAN single point, 2 runs (8 atoms): 8 s (162 k-points) and 18 s (1,620 k-points) on 4 vCPUs (AMD EPYC).", "Together these used 87 vCPU-minutes.", "Its runs, timed or not, include those on the perfect crystal, but not any shared ones behind its element's energy."]}}